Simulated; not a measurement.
{"formula": "ZrPt", "space_group": "Cmcm", "property": "the formation energy and the cohesive energy", "method": {"name": "the RPA on formation and cohesion, starting from the crystal as relaxed in r²SCAN", "program": "VASP 6.6.1", "as_run": ["VASP calculated the energy by the RPA, with exact exchange, on r²SCAN's orbitals, for the structure that r²SCAN relaxed, and moved no atom."], "by_quantity": ["formation energy: RPA; from hcp Zr", "cohesive energy: RPA"], "in_general": "Exact exchange plus correlation in the random-phase approximation (RPA), on r²SCAN's orbitals, for the relaxed crystal, its elements and most free atoms, without vibrations. It takes metals and magnets. In our tests it missed 41 measured formation enthalpies by 0.05 eV per atom on average, and r²SCAN by 0.07. Twelve light insulators' cohesive energies were 0.1 to 0.4 eV per atom below the measurements in Goldzak et al. (2022). VASP gives the exchange and correlation energies. In a second check, our DFT code repeats them for the crystal and most elements, but no free atom. Our own scripts combine and extrapolate runs with several cutoffs, k-meshes, boxes and frozen cores.", "caveats": ["The error is judged from the changes with the k-mesh and from tests against a second program. The cohesive energy's error also has an allowance for the free atoms, which is largest, and partly a guess, for an open d shell. Both errors leave out the RPA's own error.", "The RPA's orbitals, r²SCAN's and not PBEsol's, were chosen here partly because they matched measured energies and volumes slightly better, in tests that may have included this crystal."]}, "notes": ["VASP calculated the energy by the RPA, with exact exchange, on r²SCAN's orbitals, for the structure that r²SCAN relaxed, and moved no atom.", "The error is judged from the changes with the k-mesh and from tests against a second program. The cohesive energy's error also has an allowance for the free atoms, which is largest, and partly a guess, for an open d shell. Both errors leave out the RPA's own error. Between two forms of one formula the elements cancel, which usually leaves an error of 0.01 to 0.025 eV per atom. The calculations went as far as 100 k-points for ZrPt, with reduced cutoffs on the finest mesh."], "structure": {"cell": {"a": 3.441, "b": 10.397, "c": 4.28}, "sites": [["Zr", "4c", 0, 0.1411, 0.25], ["Pt", "4c", 0, 0.4077, 0.25]], "relaxed_in": "r²SCAN", "starting_structure": "a calculated one from the Materials Project"}, "values": {"formation_energy_by_the_RPA_in_eV_per_atom": "-1.13 (from hcp Zr)", "cohesive_energy_by_the_RPA_in_eV_per_atom": 6.89}, "notes_on_the_results": {"notes": ["Formation energy by the RPA: −1.13 ± 0.03 eV per atom, from hcp Zr (space group P6_3/mmc) and fcc Pt (space group Fm-3m), whose energies were found beforehand. Solid Zr and Pt are as r²SCAN+rVV10 relaxed them.", "r²SCAN itself gives a formation energy of −1.207 eV per atom, from ω-Zr (space group P6/mmm, lower in r²SCAN than its usual form). From the RPA's forms of the elements it would give about −1.21.", "Cohesive energy by the RPA: 6.89 ± 0.19 eV per atom, from free atoms, without zero-point motion. For comparison, it gives 5.9 ± 0.3 for hcp Zr and 5.6 ± 0.3 for fcc Pt, in eV per atom.", "r²SCAN itself gives a cohesive energy of 6.89 eV per atom. All of these leave out spin–orbit coupling, which lowers a free atom of Pt, whose shell is open. That alone would make a measured cohesive energy lower, by up to about 0.32 eV per atom."], "on_the_method": {"uncertainty_of_the_calculation": {"formation energy": "0.03 eV per atom", "cohesive energy": "0.19 eV per atom"}}}, "run_times": {"this_calculation": ["Choice of k-meshes: 1 s on 4 vCPUs (AMD EPYC).", "VASP, r²SCAN ground state (4 atoms, 18×18×18 k-mesh): 8.3 min on 16 vCPUs (Intel Xeon).", "VASP, RPA@r²SCAN total energy with its ground state (4 atoms, 18 k-points, 460 eV cutoff, all bands, 307 eV response cutoff): 14 min on 32 vCPUs (Intel Xeon).", "VASP, RPA@r²SCAN total energy at reduced cutoffs with its ground state, 2 runs (4 atoms, 380 eV cutoff, bands to 195 eV, 133 eV response cutoff): 81 s (18 k-points) and 5.2 min (48 k-points) on 16 vCPUs (Intel Xeon).", "VASP, RPA@r²SCAN total energy at reduced cutoffs with its ground state (4 atoms, 100 k-points, 380 eV cutoff, bands to 195 eV, 133 eV response cutoff): 12 min on 32 vCPUs (AMD EPYC).", "Together these used 18 vCPU-hours."]}}